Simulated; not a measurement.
{"formula": "Sr2AuZn3Sn4", "space_group": "P-4m2", "property": "Bader charges", "method": {"name": "r²SCAN, with Bader's analysis of the density", "program": "our DFT code", "known_error": "In our tests on over 100 crystals, our DFT code's and VASP's mean charges of an element differed by 0.01 e in the median, and by about 0.3 e at most, in perchlorates, where our DFT code's match a calculation with all the electrons."}, "notes": ["Sites are numbered by element in the order of the structure's list, and are given only where an element's atoms differ by 0.05 e or more.", "A Bader charge is not an oxidation state: in a salt it's usually smaller, and in an alloy it also counts how the atoms share the space.", "Our own script averages the atoms' charges, and gives any maximum of the density on a bond between two like atoms of a non-metal or metalloid to those atoms.", "Electrons between the atoms, as in an electride, count as an atom's unless the density has a maximum there.", "The values leave out spin–orbit coupling.", "The remaining notes are on the crystal's structure and ground state.", "r²SCAN puts grey tin, the reference for Sn, about 0.1 eV per atom too far below white tin, the metal (against the real difference in Mehl et al., arXiv:2010.07168). So a metal's formation energy can be about 0.1 eV too high for each Sn atom, as our fit to measured intermetallics also finds, with a wide scatter. That changes its energy above the hull only where elemental Sn is a competing phase."], "values": {"mean_charges_e": {"Sr": 1.42, "Au": -0.98, "Zn": -0.14, "Sn": -0.36}, "charges_of_unlike_sites_e": {"Zn1": 0.02, "Zn2": -0.22, "Sn1": -0.39, "Sn2": -0.39, "Sn3": -0.33}, "mean_basin_volumes_Å3": {"Sr": 20.6, "Au": 27.7, "Zn": 19.7, "Sn": 29.4}}, "structure": {"cell": {"a": 4.668, "c": 11.265}, "sites": [["Sr", "2g", 0, 0.5, 0.2405], ["Au", "1a", 0, 0, 0], ["Zn", "1b", 0.5, 0.5, 0], ["Zn", "2g", 0, 0.5, 0.6362], ["Sn", "1c", 0.5, 0.5, 0.5], ["Sn", "1d", 0, 0, 0.5], ["Sn", "2g", 0, 0.5, 0.8682]], "relaxed_in": "r²SCAN", "starting_structure": "a calculated one from the Alexandria database"}, "ground_state": {"method": "r²SCAN", "program": "our DFT code", "energy_above_hull_meV_per_atom": 19, "magnetic_order": "none"}, "run_times": {"this_property": ["Our DFT code, r²SCAN single point with Bader charges (10 atoms, 384 k-points): 29 s on 4 vCPUs (AMD EPYC)."]}}